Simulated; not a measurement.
{"formula": "Tl2AgCuS2", "space_group": "Ibam", "property": "relaxed structure and formation energy", "method": {"name": "r²SCAN+rVV10", "program": "our DFT code", "known_error": "On layered crystals in our tests, it missed measured formation enthalpies by 0.08 eV per atom and volumes by 1.9% on average. Its competing phases and elements may have used any of our builds. Put on one zero, their energies agreed within 0.13 meV per atom in nine of ten, but about one magnetic run in fifty ended in another state."}, "notes": ["A learned potential took the relaxation's first steps, and DFT finished it. No distortion of lower symmetry was looked for, except any that an order of spins or orbitals brings, so the crystal may be unstable against one.", "The values with spin–orbit coupling rest on a further run, with no atom moved. All the others leave it out. In our tests on six compounds, our DFT code and VASP differed by 0.01 eV per atom on average in the coupling's effect on the formation energy.", "The hull is built from a list of measured and predicted phases of these elements, in the same method. Most of those were relaxed by a learned potential and then loosely by DFT, which in a few left the potential's cell as it was.", "In our tests the cohesive energies of 22 transition metals missed by 0.4 eV per atom on average, and a compound carries its elements' errors in proportion.", "Without spin–orbit coupling, which lowers free atoms of Tl, Pb, Bi and Po, the cohesive energy is too high.", "The formation energy is relative to hcp Tl, fcc Ag, fcc Cu and orthorhombic S₈.", "Our list of phases has no other structure of this formula, so none was compared.", "r²SCAN+rVV10 puts Cu's and Ag's filled d levels too high, so such a compound's gap is typically 0.6 to 1.1 eV too narrow, and can close.", "With spin–orbit coupling a gap in r²SCAN+rVV10 is usually too narrow, so it needn't be nearer the real one than the gap without."], "caution": "Some of these results are doubtful; see the notes after them.", "structure": {"cell": {"a": 5.738, "b": 15.912, "c": 5.727}, "sites": [["Tl", "8j", 0.2359, 0.1724, 0], ["Ag", "4a", 0, 0, 0.25], ["Cu", "4b", 0.5, 0, 0.25], ["S", "8j", 0.2129, 0.4057, 0]], "relaxed_in": "r²SCAN+rVV10", "before_relaxation": {"source": "a calculated one from the Alexandria database", "space_group": "Ibam", "cell": {"a": 5.839, "b": 16.428, "c": 5.855}, "sites": [["Tl", "8j", 0.2392, 0.1664, 0], ["Ag", "4a", 0, 0, 0.25], ["Cu", "4b", 0.5, 0, 0.25], ["S", "8j", 0.2135, 0.4088, 0]]}}, "values": {"formation_energy_eV_per_atom": -0.29, "energy_above_hull_meV_per_atom": 31, "cohesive_energy_eV_per_atom": 3.32, "band_gap_eV": 0.47, "gap_is_direct": false, "least_direct_gap_eV": 0.65, "density_g_per_cm3": 8.18, "volume_Å3_per_atom": 21.79, "magnetic_order": "none", "formation_energy_with_spin_orbit_eV_per_atom": -0.247, "band_gap_with_spin_orbit_eV": 0.36, "least_direct_gap_with_spin_orbit_eV": 0.55, "dimensions_of_bonding": 2, "is_polar": false, "nearest_neighbours_Å": {"Cu–S": 2.41, "Ag–S": 2.65, "Tl–S": 3.01}, "neighbours": {"Tl": "4 S (1 at 3.01, 2 at 3.14 and 1 at 3.25 Å), 2 Ag at 3.38 Å, 2 Cu at 3.45 Å and 4 Tl at 3.78 Å [1 more S at 3.71 Å]", "Ag": "4 S at 2.65 Å, 2 Ag at 2.86 Å, 2 Cu at 2.87 Å and 4 Tl at 3.38 Å [AgS₄ tetrahedron, angles 103 to 115°]", "Cu": "4 S at 2.41 Å, 2 Cu at 2.86 Å and 2 Ag at 2.87 Å [CuS₄ tetrahedron, angles 103 to 119°]", "S": "2 Cu at 2.41 Å (73° apart), 2 Ag at 2.65 Å and 4 Tl (1 at 3.01, 2 at 3.14 and 1 at 3.25 Å)"}, "lowest_mixture_of_other_formulas": [{"formula": "TlCu2S2", "space_group": "I4/mmm", "share_of_atoms": 0.417, "formation_energy_eV_per_atom": -0.352, "structure_is_from": "the Materials Project"}, {"formula": "Tl2S", "space_group": "P3", "share_of_atoms": 0.312, "formation_energy_eV_per_atom": -0.418, "structure_is_from": "the Materials Project"}, {"formula": "Tl2Ag4S3", "space_group": "Pmmn", "share_of_atoms": 0.188, "formation_energy_eV_per_atom": -0.235, "structure_is_by_analogy": true}, {"formula": "Ag", "share_of_atoms": 0.083}], "energy_above_that_mixture_meV_per_atom": 31}, "notes_on_the_results": {"notes": ["With a gap as narrow as this crystal's, r²SCAN+rVV10 can put the wrong valley lowest, as it does in Ge.", "Through its 4 S, Tl shares edges with 4 Tl, 2 Ag and 2 Cu, and corners with 4 Tl (Tl–S–Tl 132 to 133°), 4 Ag and 4 Cu. Through its 4 S, Ag shares edges with 4 Tl, 2 Ag and 2 Cu, and corners with 8 Tl and 4 Cu. Through its 4 S, Cu shares edges with 4 Tl, 2 Ag and 2 Cu, and corners with 8 Tl and 4 Ag.", "The strongest bonds, judged by their lengths, form layers, and the shortest contact between those is Tl–S at 3.71 Å.", "No moments survive from a start with parallel spins.", "The band gap is indirect, from a point near k = (0.32, 0.85, 0) to a point near k = (0.31, 0.96, 0.31). The least direct gap lies at a point near k = (0.29, 0, 0). Here k is in the reciprocal axes of the conventional cell."]}, "run_times": {"relaxation_and_ground_state": ["The learned potential PET-MAD, first guess at the structure, which DFT may not use (12 atoms): 14 s on 4 vCPUs (AMD EPYC).", "Our DFT code, r²SCAN+rVV10 single point, 3 runs (12 atoms): from 14 s (32 k-points, spin-polarised) to 25 s (192 k-points) on 4 vCPUs (Intel Xeon), summing to 58 s.", "Our DFT code, r²SCAN+rVV10 relaxation, 2 runs (12 atoms): 7 s (147 k-points, 2 steps) and 17 s (64 k-points, 8 steps) on 16 vCPUs (Intel Xeon).", "Our DFT code, r²SCAN+rVV10 single point with band energies, 3 runs (12 atoms, 120 k-points): from 16 s (bands at 67 k-points) to 21 s (bands at 75 k-points) on 16 vCPUs (Intel Xeon), summing to 55 s.", "Our DFT code, r²SCAN+rVV10+SOC single point with band energies, 2 runs (12 atoms, 72 k-points): 12 s (bands at 12 k-points) and 21 s (with a search for the band edges over many further k-points) on 16 vCPUs (Intel Xeon).", "Together these used 35 vCPU-minutes."]}}